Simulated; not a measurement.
{"formula": "InP", "space_group": "F-43m", "property": "pair of antisites", "of": {"defect": "In and P on each other's sites", "charge": 0}, "method": {"name": "r²SCAN+rVV10 supercell, relaxed in a fixed cell", "program": "dft", "known_error": "It wasn't checked against measurement; in seven tests a larger cell changed it by up to 0.34 eV, and may change it by more where the two atoms aren't neighbours or leave their sites."}, "notes": ["Two nearby atoms of unlike elements, from among In and P, were exchanged in a supercell of 64 atoms that repeats every 11.8 Å, and all atoms were relaxed in the fixed cell.", "Only the neutral defect was calculated, though in a crystal with a gap a charged one may cost less."], "caution": "Some of these results are doubtful; see the notes after them.", "values": {"energy_to_exchange_two_nearby_atoms_eV": 3.35}, "structure": {"cell": {"a": 5.886}, "sites": [["In", "4a", 0, 0, 0], ["P", "4c", 0.25, 0.25, 0.25]], "relaxed_in": "r²SCAN+rVV10", "starting_structure": "a measured one from the Crystallography Open Database"}, "ground_state": {"method": "r²SCAN+rVV10", "program": "dft", "energy_above_hull_meV_per_atom": 0, "magnetic_order": "none"}, "notes_on_the_results": {"notes": ["The pair is In–P (2.55 Å), whose exchange takes 3.35 eV.", "The mean distance to the atoms that were nearest to each site goes from 2.55 to 2.33 Å with P on In's site and from 2.55 to 2.64 Å with In on P's site.", "The crystal's gap in r²SCAN+rVV10 is 1.06 eV, and the swap leaves 4.0 electrons in it, about 0.5 eV above the valence band.", "A learned potential (PET-OMat) gave DFT its first guess, and found no other low minimum by pushing the atoms around this pair, leaving aside any in which it goes back. The relaxation kept any symmetry that the pair has, which may be all that stops its atoms from going back.", "The remaining notes are on the crystal's structure and ground state.", "At its size, the gap in r²SCAN+rVV10 is typically 20 to 40% too narrow, by our tests, and can be under half the real one."]}, "run_times": {"this_property": ["The learned potential PET-OMat, relaxations of a supercell with an antisite pair (64 atoms, 1 defect position): 18 s on 16 vCPUs (AMD EPYC).", "r²SCAN+rVV10 relaxation in a fixed cell, 2 runs (64 atoms, 4 k-points): 76 s (4 steps) and 89 s (5 steps) on 16 vCPUs (AMD EPYC).", "r²SCAN+rVV10 single point, 3 runs (64 atoms): from 43 s to 2.5 min (both of those: 4 k-points, spin-polarised) on 16 vCPUs (AMD EPYC), summing to 4.0 min.", "r²SCAN+rVV10 single point, 2 runs (2 atoms): 2 s (128 k-points) and 6 s (864 k-points) on 4 vCPUs.", "Together these used 1.9 vCPU-hours.", "Its runs, timed or not, include those on the perfect crystal."]}}